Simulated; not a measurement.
{"formula": "Ba2ScRuO6", "space_group": "Fm-3m", "property": "altermagnetism and spin splitting", "method": {"name": "r²SCAN", "program": "dft", "known_error": "Its classing of a given order agreed with a second analysis for all 137 antiferromagnets in our tests, so it is as sure as the calculated order and structure."}, "notes": ["These values belong to the calculated collinear order, which may well not be the real one, and another order would have others.", "The remaining notes are on the crystal's structure and ground state.", "r²SCAN can choose the wrong magnetic order, or give one to a crystal that really has none."], "caution": "The crystal's structure or ground state is in some doubt; see the notes after the results.", "values": {"is_altermagnet": false, "largest_spin_moment_within_a_sphere_μB": 1.53}, "measured": ["Measured: ordered moment 2.04 μB (for Ru, 3 K, neutron powder diffraction)."], "structure": {"cell": {"a": 8.138}, "sites": [["Ba", "8c", 0.25, 0.25, 0.25], ["Sc", "4a", 0, 0, 0], ["Ru", "4b", 0.5, 0.5, 0.5], ["O", "24e", 0.2587, 0, 0]], "relaxed_in": "r²SCAN", "starting_structure": "a calculated one from the Alexandria database"}, "ground_state": {"method": "r²SCAN", "program": "dft", "energy_above_hull_meV_per_atom": 0, "magnetic_order": "antiferromagnetic"}, "notes_on_the_results": {"notes": ["In the calculated order, spins are opposed in 2/3 of the Ru–Ru pairs at 5.75 Å and in none at 8.14 Å. The real crystal's pattern can be another.", "It isn't an altermagnet, since a translation takes one spin's atoms to the other's, which makes the two spins' bands the same at every k-point. None of the orders that were searched is one.", "The remaining notes are on the crystal's structure and ground state.", "Without a U, the gap in r²SCAN of a compound with moments on an open d shell can be several times too narrow.", "The ground state leaves out spin–orbit coupling, which is strong on Ru, and can change or remove the moments, and with them the order and any gap."]}}